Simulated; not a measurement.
{"series": "The ions of Cu(NH2)₂₋ₙ(acac)ₙ, in the gas", "what_changes": "the number of NH2 ligands that acac replaces, n", "about": "These values are gathered from the members' own records, and the series may have further members that aren't given here. A pair of members is compared in the methods that have both. The methods disagree on it if two put it in opposite orders, each by more than any stated margin, and it's otherwise too close to tell if one is within that margin. Signs are counted likewise. A percentage is null where the mean size is within the margin. Agreement between methods doesn't show that they're right.", "quantities": [{"quantity": "the vertical ionisation energy, in eV", "methods_and_checks": ["Single points in PySCF, in a triple-zeta basis with diffuse functions (quadruple zeta for CCSD(T)), on ωB97X-D3(BJ) structures, with a shared spin–orbit shift and, unless the value is vertical, zero-point energy. A member may never have been made. The check that follows covers only the members that are marked as within it. On 24 measured vertical ionisation energies of transition metals' compounds (d⁰ and d¹⁰ halides and oxides, metallocenes and two carbonyls), ωB97M-V is off by a mean of 0.22 eV (2.3%), which passes the limit of 5% that was set beforehand, as do its trends."], "members": [{"member": "Cu(NH2)2", "note": "The double hybrid lies 0.77 eV outside the other functionals' range for this value. Either side may be wrong, as where one determinant describes a species badly. In ωB97M-V, Cu(NH2)2⁺ at the neutral's structure is a mixture of spins (⟨S²⟩ is 0.91, against 0.00 for a pure singlet), and no energy is corrected for that.", "ωB97M-V": 8.11, "PBE0-D3(BJ)": 8.08, "r²SCAN-D4": 8.05, "B2GP-PLYP-D3(BJ)": 7.29, "CCSD(T)": 8.02}, {"member": "Cu(NH2)(acac)", "note": "In ωB97M-V, Cu(NH2)(acac)⁺ at the neutral's structure is a mixture of spins (⟨S²⟩ is 0.75, against 0.00 for a pure singlet), and no energy is corrected for that.", "ωB97M-V": 8.26, "PBE0-D3(BJ)": 8.04, "r²SCAN-D4": 7.68, "B2GP-PLYP-D3(BJ)": 8.39}, {"member": "Cu(acac)2", "ωB97M-V": 8.27, "PBE0-D3(BJ)": 7.84, "r²SCAN-D4": 7.52, "B2GP-PLYP-D3(BJ)": 8.35}], "agreement": {"margin": 0.05, "all methods": {"on_each_member's_sign": {"agree": 3, "disagree": 0}, "on_each_pair's_order": {"agree": 0, "disagree": 2, "too_close_to_tell": 1}}, "PBE0-D3(BJ) against ωB97M-V": {"on_each_member's_sign": {"agree": 3, "disagree": 0}, "on_each_pair's_order": {"agree": 0, "disagree": 1, "too_close_to_tell": 2}, "mean_difference": -0.227, "mean_absolute_difference_as_percent_of_the_mean_size": 2.8, "mean_absolute_difference_in_changes_between_members_as_percent_of_their_mean_size": 250.0}, "r²SCAN-D4 against ωB97M-V": {"on_each_member's_sign": {"agree": 3, "disagree": 0}, "on_each_pair's_order": {"agree": 0, "disagree": 2, "too_close_to_tell": 1}, "mean_difference": -0.463, "mean_absolute_difference_as_percent_of_the_mean_size": 5.6, "mean_absolute_difference_in_changes_between_members_as_percent_of_their_mean_size": 431.3}, "B2GP-PLYP-D3(BJ) against ωB97M-V": {"on_each_member's_sign": {"agree": 3, "disagree": 0}, "on_each_pair's_order": {"agree": 2, "disagree": 0, "too_close_to_tell": 1}, "mean_difference": -0.203, "mean_absolute_difference_as_percent_of_the_mean_size": 4.2, "mean_absolute_difference_in_changes_between_members_as_percent_of_their_mean_size": 593.7}}}, {"quantity": "the adiabatic ionisation energy, in eV", "methods_and_checks": ["Single points in PySCF, in a triple-zeta basis with diffuse functions (quadruple zeta for CCSD(T)), on ωB97X-D3(BJ) structures, with a shared spin–orbit shift and, unless the value is vertical, zero-point energy. A member may never have been made. Each ion has the lowest form that any start reached. Other isomers weren't searched for, and may lie lower. The check that follows covers only the members that are marked as within it. On 23 measured adiabatic ionisation energies of transition metals' compounds (small oxides, carbonyls, Cp compounds and three monofluorides), ωB97M-V is off by a mean of 0.22 eV (2.9%), which passes the limit of 5% that was set beforehand, as do its trends."], "members": [{"member": "Cu(NH2)2", "note": "Cu(NH2)2⁺ has 1 new N–N contact at a bonding distance (1.44 Å). So this value isn't comparable with an intact ion's. In r²SCAN-D4 the adiabatic ionisation energy is above the vertical one, by up to 0.34 eV in electronic energy, which a method's own lowest structures and states couldn't give. These are single points on ωB97X-D3(BJ)'s, so at least one of the two values is poor there.", "ωB97M-V": 7.62, "PBE0-D3(BJ)": 7.83, "r²SCAN-D4": 8.58, "B2GP-PLYP-D3(BJ)": 7.05, "CCSD(T)": 7.69}, {"member": "Cu(NH2)(acac)", "note": "The triplet of Cu(NH2)(acac)⁺ lies too close to its singlet to be sure of its spin. In ωB97M-V, Cu(NH2)(acac)⁺ is a mixture of spins (⟨S²⟩ is 0.90, against 0.00 for a pure singlet), and no energy is corrected for that.", "ωB97M-V": 7.97, "PBE0-D3(BJ)": 7.8, "r²SCAN-D4": 7.61, "B2GP-PLYP-D3(BJ)": 7.93}, {"member": "Cu(acac)2", "note": "In r²SCAN-D4 the adiabatic ionisation energy is above the vertical one, by up to 0.11 eV in electronic energy, which a method's own lowest structures and states couldn't give. These are single points on ωB97X-D3(BJ)'s, so at least one of the two values is poor there. The singlet of Cu(acac)2⁺ lies too close to its triplet to be sure of its spin.", "ωB97M-V": 7.84, "PBE0-D3(BJ)": 7.75, "r²SCAN-D4": 7.58, "B2GP-PLYP-D3(BJ)": 7.93}], "agreement": {"margin": 0.05, "all methods": {"on_each_member's_sign": {"agree": 3, "disagree": 0}, "on_each_pair's_order": {"agree": 0, "disagree": 2, "too_close_to_tell": 1}}, "PBE0-D3(BJ) against ωB97M-V": {"on_each_member's_sign": {"agree": 3, "disagree": 0}, "on_each_pair's_order": {"agree": 0, "disagree": 1, "too_close_to_tell": 2}, "mean_difference": -0.0167, "mean_absolute_difference_as_percent_of_the_mean_size": 2.0, "mean_absolute_difference_in_changes_between_members_as_percent_of_their_mean_size": 108.6}, "r²SCAN-D4 against ωB97M-V": {"on_each_member's_sign": {"agree": 3, "disagree": 0}, "on_each_pair's_order": {"agree": 0, "disagree": 2, "too_close_to_tell": 1}, "mean_difference": 0.113, "mean_absolute_difference_as_percent_of_the_mean_size": 6.7, "mean_absolute_difference_in_changes_between_members_as_percent_of_their_mean_size": 377.1}, "B2GP-PLYP-D3(BJ) against ωB97M-V": {"on_each_member's_sign": {"agree": 3, "disagree": 0}, "on_each_pair's_order": {"agree": 2, "disagree": 0, "too_close_to_tell": 1}, "mean_difference": -0.173, "mean_absolute_difference_as_percent_of_the_mean_size": 3.0, "mean_absolute_difference_in_changes_between_members_as_percent_of_their_mean_size": 188.6}}}, {"quantity": "the adiabatic electron affinity, in eV", "methods_and_checks": ["Single points in PySCF, in a triple-zeta basis with diffuse functions (quadruple zeta for CCSD(T)), on ωB97X-D3(BJ) structures, with a shared spin–orbit shift and, unless the value is vertical, zero-point energy. A member may never have been made. Each ion has the lowest form that any start reached. Other isomers weren't searched for, and may lie lower. The check that follows covers only the members that are marked as within it. On 36 measured adiabatic electron affinities of transition metals' compounds (mostly oxides and carbonyls, with only two halides), ωB97M-V is off by a mean of 0.20 eV (9.8%), which passes the limit of 12% that was set beforehand, as do its trends."], "members": [{"member": "Cu(NH2)2", "note": "The double hybrid lies 0.84 eV outside the other functionals' range for this value. Either side may be wrong, as where one determinant describes a species badly.", "ωB97M-V": 1.72, "PBE0-D3(BJ)": 1.47, "r²SCAN-D4": 1.29, "B2GP-PLYP-D3(BJ)": 2.56, "CCSD(T)": 1.88}, {"member": "Cu(NH2)(acac)", "note": "The double hybrid lies 0.73 eV outside the other functionals' range for this value. Either side may be wrong, as where one determinant describes a species badly.", "ωB97M-V": 1.53, "PBE0-D3(BJ)": 1.34, "r²SCAN-D4": 1.23, "B2GP-PLYP-D3(BJ)": 2.26}, {"member": "Cu(acac)2", "ωB97M-V": 1.28, "PBE0-D3(BJ)": 1.11, "r²SCAN-D4": 1.0, "B2GP-PLYP-D3(BJ)": 1.77}], "agreement": {"margin": 0.05, "all methods": {"on_each_member's_sign": {"agree": 3, "disagree": 0}, "on_each_pair's_order": {"agree": 3, "disagree": 0}}, "PBE0-D3(BJ) against ωB97M-V": {"on_each_member's_sign": {"agree": 3, "disagree": 0}, "on_each_pair's_order": {"agree": 3, "disagree": 0}, "mean_difference": -0.203, "mean_absolute_difference_as_percent_of_the_mean_size": 13.5, "mean_absolute_difference_in_changes_between_members_as_percent_of_their_mean_size": 18.2}, "r²SCAN-D4 against ωB97M-V": {"on_each_member's_sign": {"agree": 3, "disagree": 0}, "on_each_pair's_order": {"agree": 3, "disagree": 0}, "mean_difference": -0.337, "mean_absolute_difference_as_percent_of_the_mean_size": 22.3, "mean_absolute_difference_in_changes_between_members_as_percent_of_their_mean_size": 34.1}, "B2GP-PLYP-D3(BJ) against ωB97M-V": {"on_each_member's_sign": {"agree": 3, "disagree": 0}, "on_each_pair's_order": {"agree": 3, "disagree": 0}, "mean_difference": 0.687, "mean_absolute_difference_as_percent_of_the_mean_size": 45.5, "mean_absolute_difference_in_changes_between_members_as_percent_of_their_mean_size": 79.5}}}, {"quantity": "the peak of the total cross section for ionisation by electrons, in Å²", "methods_and_checks": ["The binary-encounter-Bethe (BEB) model, on PySCF's Hartree–Fock orbitals with its threshold moved to DFT's ionisation energy, or on G₀W₀'s levels from ωB97X-D3(BJ). Both have core potentials beyond Ne. On 1 measured peak cross section of a transition metal's compound, BEB on Hartree–Fock's levels is off by 0.30 Å² (2.0%), but that is too few to judge."], "members": [{"member": "Cu(NH2)2", "BEB on Hartree–Fock's levels": 8.08, "BEB on G₀W₀'s levels": 9.66}, {"member": "Cu(NH2)(acac)", "BEB on Hartree–Fock's levels": 18.4, "BEB on G₀W₀'s levels": 21.6}, {"member": "Cu(acac)2", "BEB on Hartree–Fock's levels": 29.4, "BEB on G₀W₀'s levels": 34.5}], "agreement": {"BEB on G₀W₀'s levels against BEB on Hartree–Fock's levels": {"on_each_member's_sign": {"agree": 3, "disagree": 0}, "on_each_pair's_order": {"agree": 3, "disagree": 0}, "mean_difference": 3.29, "mean_absolute_difference_as_percent_of_the_mean_size": 17.7, "mean_absolute_difference_in_changes_between_members_as_percent_of_their_mean_size": 16.5}}}, {"quantity": "the mean static electronic polarisability, in Å³", "methods_and_checks": ["ωB97M-V without its VV10 term, in PySCF, with all electrons in x2c-TZVPPall and diffuse functions. The polarisability is the electronic part alone, from the dipole in small static fields. The check that follows covers only the members that are marked as within it. On 16 measured polarisabilities (of hydrides, halides, three metallocenes and OsO4), ωB97M-V is off by a mean of 0.31 Å³ (3.6%), which passes the limit of 6% that was set beforehand, as do its trends."], "members": [{"member": "Cu(NH2)2", "ωB97M-V": 10.6}, {"member": "Cu(NH2)(acac)", "ωB97M-V": 17.5}, {"member": "Cu(acac)2", "ωB97M-V": 25.3}]}]}